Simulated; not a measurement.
{"formula": "Ho12Pt7In", "space_group": "I4/mcm", "property": "relaxed structure and formation energy", "method": {"name": "r²SCAN", "program": "our DFT code", "known_error": "On compounds of trivalent lanthanides with 4f in the core in our tests, it missed measured volumes by 1.5% and five formation enthalpies by 0.1 eV per atom on average. Its competing phases and elements may have used any of our builds. Put on one zero, their energies agreed within 0.13 meV per atom in nine of ten, but about one magnetic run in fifty ended in another state."}, "notes": ["A learned potential took the relaxation's first steps, and DFT finished it. No distortion of lower symmetry was looked for, except any that an order of spins or orbitals brings, so the crystal may be unstable against one.", "The values with spin–orbit coupling rest on a further run, with no atom moved. All the others leave it out. The coupling's change in the states at the Fermi level is from a coarse mesh of k-points, which in our tests left it up to 0.06 per eV per atom off.", "The hull is built from a list of measured and predicted phases of these elements, in the same method. Most of those were relaxed by a learned potential and then loosely by DFT, which in a few left the potential's cell as it was.", "The states at the Fermi level are averaged over about 0.1 eV.", "A label such as Ho1 counts that element's sites, in the structure's order.", "Our list of phases has no other structure of this formula, so none was compared.", "Ho is calculated as trivalent, with its 4f electrons held in the core, so their moment and levels are left out. Its PAW file is pslibrary's, regenerated with an added f projector that was set by agreement with VASP.", "Its values with spin–orbit coupling are our DFT code's without it, plus the changes that VASP finds in r²SCAN, since our DFT code can't add it with our PAW files that hold 4f electrons in the core."], "values": {"formation_energy_eV_per_atom": -1.127, "energy_above_hull_meV_per_atom": 0, "band_gap_eV": 0.0, "states_at_fermi_level_per_eV_per_atom": 0.6, "unenhanced_sommerfeld_coefficient_mJ_per_K2_per_mol_of_atoms": 1.4, "density_g_per_cm3": 12.15, "volume_Å3_per_atom": 23.65, "magnetic_order_without_4f_moments": "none", "formation_energy_with_spin_orbit_eV_per_atom": -1.118, "band_gap_with_spin_orbit_eV": 0.0, "states_at_fermi_level_with_spin_orbit_per_eV_per_atom": 0.71, "dimensions_of_bonding": 3, "is_polar": false, "nearest_neighbours_Å": {"Ho–Pt": 2.75, "Ho–In": 3.28}, "neighbours": {"Ho1": "4 Pt (2 at 2.83 and 2 at 2.91 Å) and 7 Ho (1 at 3.32, 2 at 3.45 and 4 at 3.47 Å)", "Ho2": "5 Pt (2 at 2.75, 1 at 3.19 and 2 at 3.54 Å, the nearest two 177° apart) and 6 Ho (2 at 3.45 and 4 at 3.56 Å)", "Ho3": "5 Pt at 2.89 to 3.21 Å, 1 In at 3.28 Å and 8 Ho at 3.44 to 3.79 Å", "Pt1": "8 Ho at 2.94 Å and 2 In at 3.58 Å", "Pt2": "9 Ho at 2.83 to 3.54 Å", "Pt3": "8 Ho at 2.75 to 3.21 Å and 1 Pt at 3.05 Å", "In": "8 Ho at 3.28 Å and 2 Pt at 3.58 Å"}, "lowest_mixture_of_other_formulas": [{"formula": "Ho2Pt", "space_group": "Pnma", "share_of_atoms": 0.637, "formation_energy_eV_per_atom": -1.059, "structure_is_from": "the Materials Project"}, {"formula": "HoPt", "space_group": "Pnma", "share_of_atoms": 0.225, "formation_energy_eV_per_atom": -1.416, "structure_is_from": "the Materials Project"}, {"formula": "Ho5Pt2In4", "space_group": "Pbam", "share_of_atoms": 0.138, "formation_energy_eV_per_atom": -0.956, "structure_is_from": "the Materials Project"}], "energy_above_that_mixture_meV_per_atom": -2}, "measured": ["Measured at an unlisted temperature: a = 11.369 Å and c = 14.462 Å (Journal of Solid State Chemistry 177, 17, 2004; COD 1533196). The relaxed volume is 1.2% larger. Only the cell is compared, since that entry's coordinates are uncertain.", "Measured: volume 23.37 Å³/atom (diffraction)."], "structure": {"cell": {"a": 11.492, "c": 14.324}, "sites": [["Ho", "8g", 0, 0.5, 0.1342], ["Ho", "8h", 0.1765, 0.6765, 0], ["Ho", "32m", 0.0736, 0.2073, 0.1454], ["Pt", "4a", 0, 0, 0.25], ["Pt", "8h", 0.3726, 0.8726, 0], ["Pt", "16l", 0.1716, 0.6716, 0.1918], ["In", "4c", 0, 0, 0]], "relaxed_in": "r²SCAN", "before_relaxation": {"source": "a calculated one from the Materials Project", "space_group": "I4/mcm", "cell": {"a": 11.507, "c": 14.34}, "sites": [["Ho", "8g", 0, 0.5, 0.1339], ["Ho", "8h", 0.1768, 0.6768, 0], ["Ho", "32m", 0.0735, 0.2074, 0.1454], ["Pt", "4a", 0, 0, 0.25], ["Pt", "8h", 0.3726, 0.8726, 0], ["Pt", "16l", 0.1716, 0.6716, 0.1917], ["In", "4c", 0, 0, 0]]}}, "notes_on_the_results": {"notes": ["The formation energy is relative to hcp Ho (with weak ferromagnetic 5d moments in r²SCAN; another order or stacking of that metal may lie slightly lower), fcc Pt and tetragonal In.", "The relaxed crystal is itself among the listed phases, one from the Materials Project, and the Materials Project or the COD lists a sample in its space group.", "Formation energies here have false steps from one lanthanide to the next. The energy above the hull mostly cancels these steps. These calculations overstate the lanthanides' contraction.", "No lower state came from starting with parallel spins.", "In r²SCAN the crystal came out without moments, but a metal with much Ho can have a lower state with weak 5d moments, as the element has. Its formation energy, and any height above the hull, would then be slightly too high."]}, "run_times": {"relaxation_and_ground_state": ["The learned potential PET-OMat, first guess at the structure, which DFT may not use (40 atoms): 10 s on 4 vCPUs (Intel Xeon).", "Our DFT code, r²SCAN single point, 5 runs (40 atoms): from 17 s (45 k-points, spin-polarised, light settings) to 50 s (16 k-points, spin-polarised) on 16 vCPUs, summing to 2.5 min.", "Our DFT code, r²SCAN relaxation (40 atoms, 75 k-points, 5 steps): 45 s on 16 vCPUs (Intel Xeon).", "Our DFT code, r²SCAN single point with band energies (40 atoms, 75 k-points, bands at 34 k-points): 50 s on 16 vCPUs (Intel Xeon)."]}}